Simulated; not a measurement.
{"formula": "Hf3AlN", "space_group": "Cmcm", "property": "dilute substitutional solute", "of": {"solute": "Sr"}, "method": {"name": "r²SCAN supercell, relaxed in a fixed cell and corrected for its strain", "program": "our DFT code", "known_error": "In pure non-magnetic metals, plain r²SCAN missed 22 measured heats of solution by 0.13 eV on average and up to 0.5, 32 changes of volume by 0.6 Å³ and up to 3.8, with transition metals' the worst, and 18 bindings with a vacancy by 0.07 eV and up to 0.2, and all three heats at saturation were 0.3 to 0.7 eV too high; no compound was checked."}, "notes": ["One atom of Sr took the place of one of Hf or Al or N in a supercell of 60 atoms that repeats every 9.9 Å, and the atoms were relaxed in the fixed cell. Each of four unlike sites was calculated.", "An element's sites are numbered in the order in which the structure lists them.", "The values leave out spin–orbit coupling."], "caution": "Some of these results are doubtful; see the notes after them.", "structure": {"cell": {"a": 3.308, "b": 11.345, "c": 8.856}, "sites": [["Hf", "4c", 0, 0.0434, 0.25], ["Hf", "8f", 0, 0.3714, 0.0421], ["Al", "4c", 0, 0.7468, 0.25], ["N", "4a", 0, 0, 0]], "relaxed_in": "r²SCAN", "starting_structure": "a calculated one from the Materials Project"}, "values": {"replaces": "Hf", "site": ["Hf", "4c", 0, 0.0434, 0.25], "heat_of_solution_from_its_element_eV": 2.87, "chemical_potential_of_the_replaced_atom_for_that_heat_from_its_element_eV": -0.44, "heat_of_solution_at_saturation_eV": 2.87, "change_of_volume_Å3_per_solute_atom": 12.2}, "ground_state": {"method": "r²SCAN", "program": "our DFT code", "energy_above_hull_meV_per_atom": 0, "magnetic_order": "none"}, "repeats": [{"of": "a solute", "report": ["Sr as a solute, by VASP in r²SCAN, with the atoms where our DFT code left them, and our DFT code's values in brackets: its heat of solution is 2.90 eV (2.87), its heat at saturation is 2.90 eV (2.87) and it changes the volume by 12.3 Å³ (12.2).", "Only the sites that gave those values were repeated. The repeat keeps the first calculation's atoms and supercell, so it doesn't show whether a lower form was missed, or test the supercell's size. It takes the first calculation's corrections for finer k-points and for the cell's swelling, its bulk modulus, and its chemical potentials as counted from the elements."], "run_times": {"this_calculation": ["Our DFT code, r²SCAN single point (10 atoms, 96 k-points): 7 s on 4 vCPUs (AMD EPYC 9R45)."]}}], "notes_on_the_results": {"notes": ["Its heat of solution on Hf1 is 2.87 eV, counted from fcc Sr (space group Fm-3m, ferromagnetic in r²SCAN, unlike the real metal; the moments lower that metal by about 8 meV per Sr atom). That is for the growth of the host that favours the solute most, with a chemical potential, counted from the element at 0 K, of −0.44 eV for Hf, in equilibrium with solid HfAl₂ from the Materials Project and solid HfN from OQMD. The heat would be 2.89 eV on Hf2, 4.34 eV on Al and 8.82 eV on N, in the growth that favours each. So those differences needn't be site preferences. The Sr prefers the site of Hf1 to that of Al by 1.97 eV where the host is grown poorest in Hf, the site of Hf1 to that of Al by 1.03 eV where it is poorest in Al, and the site of Hf1 to that of Al by 1.07 eV where it is poorest in N. None of the compounds of Sr that were calculated would form first in that growth, so the heat at saturation is the same. The higher the heat at saturation, the less dissolves.", "With the Sr on Hf1, relaxing moves the nearest atoms: 2 N by 0.17 Å outwards. The Sr stays on the site, and as nearest neighbours has 2 N at 2.44 Å and 2 Al at 2.92 Å. By the cell's stress and the host's bulk modulus, each atom of Sr would swell the crystal by 12.2 Å³, or 73% of a mean atom's volume. For the fixed cell's strain, 0.05 eV has been taken off its energy there. For a large misfit, larger cells changed the heats by up to 0.2 eV in our three tests, and may change them by more. This state has no moments, and no run started with one on the solute.", "On Hf2 the Sr would change the volume by +12.7 Å³, and has 2 N at 2.46 Å and 2 Al at 2.92 Å. On Al it would change the volume by +11.8 Å³, and has 9 Hf at 2.95 to 3.49 Å and 2 Al at 3.30 Å. On N it would change the volume by +22.4 Å³, and has 6 Hf at 2.45 to 2.88 Å and 1 N at 2.80 Å.", "No site between the atoms was calculated. Each cell was relaxed again after the Sr had been pushed 0.3 Å off its place, so that no symmetry could hold it. That lowered the cell's energy by 0.16 eV for the lone Sr on N, and the results above are for that form. A lower form may still have been missed. Zero-point motion and the entropy of vibrations are left out."]}, "run_times": {"this_property": ["Our DFT code, r²SCAN single point (10 atoms, 864 k-points): 23 s on 4 vCPUs (AMD EPYC 9R45).", "Our DFT code, r²SCAN single point, 7 runs: from 13 s (10 atoms, 864 k-points) to 7.3 min (60 atoms, 144 k-points) on 16 vCPUs (AMD EPYC), summing to 23 min.", "Our DFT code, r²SCAN relaxation in a fixed cell, 13 runs (60 atoms, 16 k-points): from 42 s (4 steps) to 1.9 min (7 steps) on 16 vCPUs (AMD EPYC), summing to 16 min.", "Its runs, timed or not, include those on the perfect crystal, but not any shared ones behind its elements' energies and its competing phases."]}}